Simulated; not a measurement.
{"material": "amorphous SiO₂/largely crystalline HfO₂ with an oxide layer of Be", "family": "dipole layers between amorphous silica and largely crystalline hafnia", "design": {"dopant": "Be", "codopant": null, "share": 50}, "added_cations_1e14_per_cm2": {"Be": 7.26}, "method": "Learned potentials made this structure. NEP89 quenched the two films, and PET-MAD relaxed them, and then, with every mass set to 25 u, melted the middle of the stack at 5000 K, held it at 3200 K for 4.5 ps, cooled it to 1400 K in 9 ps and then to 100 K, and relaxed it. r²SCAN at 500 eV (PAW, Γ point, dipole correction) then relaxed it for up to 12 steps, towards 0.12 eV/Å. Atoms tagged 0 stayed where the potentials put them, and those tagged 2 moved as one body. The undoped stacks' and crystalline oxides' values were calculated beforehand in the DFT code, with the same PAW files. A threshold shift is the vacuum step of a blank, which is the same stack with a layer of HfO₂, less this stack's.", "check_against_measurements": "This method missed its check: for six elements, differences between mean shifts were 0.32 V off, where 0.25 was allowed and predicting no change gives 0.44. That supports a large change's direction, and not its size. The other quantities are unchecked. No measured shift was compared for Be.", "limits": "There is no silicon channel, gate metal or fixed charge, and the layer was put at the interface by hand. The potentials have no explicit long-range electrostatics. PET-MAD's energies favour large dipoles more than r²SCAN's do, so it probably exaggerates differences between layers. The slab's free faces can set its gap. The melt's height is fixed by an assumed volume for each oxide, which the added thickness mostly repeats.", "note": "This is one small glass. Its step scatters from glass to glass by 0.6 to 1.2 V, depending on the layer, so only the mean of many is a prediction. A state's shares are as the DFT code divides it among the atoms, and another division would give other shares.", "zero_of_the_shifts": "The blank only adds HfO₂ to HfO₂, which should shift nothing, yet its vacuum step lies 0.26 ± 0.05 V from that of the stack with no layer, for an unknown cause. So the zero of these shifts is unsure by about that much, and those from the blank were mostly more negative than the measured ones.", "threshold_shift_of_all_cells_V": {"mean": 0.151, "standard_error": 0.078, "cells": 127, "mean_from_the_stack_with_no_layer": 0.411}, "r2SCAN": {"vacuum_step_hafnia_less_silica_eV": -1.486, "slab_gap_eV": 3.906, "highest_filled_state_shares": {"O": 0.95, "Si": 0.0, "Hf": 0.04, "Be": 0.01}, "lowest_empty_state_shares": {"O": 0.39, "Si": 0.0, "Hf": 0.6, "Be": 0.0}, "threshold_shift_V": 0.718, "largest_force_left_eV_per_angstrom": 0.056, "dopants": {"Be": {"effective_coordination_number": 3.12, "oxygen_bond_angstrom": 1.582, "share_of_its_oxygens_on_Si": 0.4, "share_of_its_oxygens_on_Hf": 0.7}}, "Si_O_Si_bridges": 42, "oxygens_on_one_Si": 12, "O_O_bonds": 0}, "structure_from_the_learned_potentials": {"cell_angstrom": [10.5, 10.5, 28.0], "elements": "O Si Si O O Si Si O O Si O O O O O O Si Si O O O O O Si O O O O O Si O O Si Si Si O O O O O Si O Si O O Si O Si O O O O O O Si Si Si O Si O Si O O O O O Si Si Si O O O O O Hf O O O O O Hf O Hf O Hf O O O O Hf O O O O O Hf O Hf Hf O Hf O O Hf Hf O O O O Hf O O Hf O O Hf Hf O Hf Hf O Hf Hf O O O Hf O O O O Hf O Hf O O Hf Hf O O O O O O Be Be Be Be Be O O O O Be Be O O O O Be", "tags": "1000100101101101111100110000111110100111001011001001100111001011001001112222122121212212112222211222212112121122122112121111112121122112221111111111111111111111", "positions_angstrom": [[1.039, 3.919, 10.87], [0.858, 0.258, 6.733], [0.683, 7.931, 6.385], [0.767, 7.976, 8.015], [5.205, 9.245, 14.14], [5.648, 7.048, 6.639], [1.409, 3.101, 6.798], [6.797, 2.324, 12.702], [6.904, 7.275, 5.587], [4.231, 2.811, 10.712], [8.134, 1.298, 10.569], [8.52, 2.298, 8.26], [6.646, 4.981, 11.943], [6.402, 10.074, 12.009], [2.857, 6.079, 8.105], [1.727, 1.698, 13.697], [2.809, 7.902, 11.217], [5.964, 3.774, 12.813], [10.012, 5.459, 12.467], [1.894, 8.837, 10.285], [10.346, 3.455, 6.54], [1.143, 9.414, 5.851], [4.488, 3.501, 12.191], [9.734, 0.55, 10.731], [4.306, 6.373, 5.984], [8.108, 4.556, 7.039], [7.948, 8.412, 7.672], [8.141, 2.042, 5.787], [7.661, 0.169, 14.063], [8.031, 2.822, 9.723], [6.68, 7.583, 11.434], [2.752, 6.396, 10.634], [5.822, 8.873, 11.017], [8.178, 8.204, 6.051], [6.667, 9.488, 13.592], [1.36, 10.481, 8.256], [1.685, 6.778, 5.857], [2.827, 1.982, 10.598], [6.28, 9.492, 9.62], [0.211, 1.638, 10.088], [8.206, 0.493, 6.341], [6.148, 6.028, 7.788], [10.153, 4.055, 11.742], [6.993, 0.261, 7.436], [3.668, 6.119, 14.166], [0.145, 1.493, 13.45], [1.627, 2.932, 8.385], [8.802, 3.104, 6.864], [9.975, 9.679, 9.877], [5.395, 8.51, 7.369], [6.852, 3.969, 9.29], [8.985, 3.752, 10.622], [2.259, 7.878, 12.71], [9.749, 0.4, 6.855], [2.838, 5.842, 6.511], [1.475, 2.633, 9.967], [6.598, 6.109, 10.761], [5.147, 6.178, 10.008], [6.639, 9.308, 8.104], [1.596, 1.596, 6.165], [2.502, 7.262, 14.189], [2.412, 4.269, 6.225], [4.26, 8.63, 11.16], [5.971, 4.109, 14.418], [9.667, 7.594, 5.862], [8.064, 9.692, 5.346], [3.67, 5.646, 9.533], [0.899, 9.18, 9.106], [7.376, 5.182, 8.356], [7.826, 6.128, 9.637], [10.016, 2.896, 12.888], [3.863, 4.04, 9.656], [4.519, 6.627, 20.843], [4.189, 8.376, 22.654], [3.04, 10.126, 22.228], [6.998, 4.877, 22.607], [5.728, 4.803, 19.056], [9.442, 8.379, 22.651], [7.04, 10.13, 20.648], [8.362, 7.605, 17.831], [0.376, 1.377, 21.121], [2.811, 8.428, 15.223], [5.633, 4.876, 21.129], [6.316, 3.504, 17.072], [3.043, 3.126, 22.225], [1.745, 4.882, 22.604], [1.052, 6.545, 14.573], [7.046, 6.621, 20.646], [2.932, 1.826, 18.405], [6.365, 10.146, 18.352], [4.516, 3.127, 20.835], [4.515, 10.129, 20.843], [9.767, 6.63, 20.838], [1.744, 1.377, 22.594], [9.441, 4.882, 22.654], [2.263, 10.212, 18.429], [3.507, 6.318, 16.975], [8.296, 6.627, 22.231], [5.631, 1.379, 21.132], [9.439, 1.372, 22.649], [8.294, 3.128, 22.236], [5.931, 8.298, 19.049], [1.791, 3.131, 20.641], [1.051, 3.028, 18.38], [6.797, 6.536, 18.491], [7.046, 3.127, 20.65], [1.246, 3.176, 16.49], [9.767, 3.131, 20.846], [2.914, 4.466, 18.713], [7.672, 3.254, 18.561], [9.761, 10.127, 20.833], [7.0, 8.376, 22.6], [7.905, 7.633, 15.714], [1.791, 10.124, 20.64], [1.795, 6.626, 20.641], [4.38, 3.219, 18.21], [4.625, 5.39, 15.704], [4.185, 1.381, 22.653], [4.162, 9.8, 15.766], [3.043, 6.626, 22.229], [6.31, 6.467, 16.443], [2.494, 1.946, 15.519], [2.174, 6.388, 18.413], [0.261, 6.713, 17.344], [0.455, 4.96, 19.016], [9.266, 6.275, 15.122], [0.382, 4.881, 21.126], [7.521, 8.158, 13.865], [1.748, 8.379, 22.598], [3.873, 3.59, 16.257], [2.61, 8.283, 18.681], [8.294, 10.126, 22.23], [6.997, 1.381, 22.608], [8.609, 0.349, 16.013], [0.088, 9.107, 18.66], [4.187, 4.872, 22.648], [0.38, 8.38, 21.123], [5.629, 8.378, 21.129], [6.757, 9.665, 16.418], [7.619, 2.152, 15.373], [8.357, 5.172, 18.526], [0.493, 1.082, 19.012], [2.147, 0.17, 16.458], [4.396, 10.088, 17.768], [7.414, 1.67, 13.959], [9.809, 5.666, 18.252], [6.583, 1.243, 11.428], [9.808, 10.454, 18.888], [6.593, 3.207, 15.612], [4.289, 1.148, 15.198], [10.113, 0.399, 12.298], [9.445, 8.968, 16.103], [10.069, 1.058, 14.891], [10.183, 6.064, 13.807], [0.135, 6.587, 15.812], [5.903, 1.614, 18.957], [8.429, 0.305, 18.106], [9.439, 2.858, 17.997], [5.519, 1.864, 10.475], [9.834, 8.264, 17.578]]}, "structure_after_r2SCAN": {"cell_angstrom": [10.5, 10.5, 28.0], "elements": "O Si Si O O Si Si O O Si O O O O O O Si Si O O O O O Si O O O O O Si O O Si Si Si O O O O O Si O Si O O Si O Si O O O O O O Si Si Si O Si O Si O O O O O Si Si Si O O O O O Hf O O O O O Hf O Hf O Hf O O O O Hf O O O O O Hf O Hf Hf O Hf O O Hf Hf O O O O Hf O O Hf O O Hf Hf O Hf Hf O Hf Hf O O O Hf O O O O Hf O Hf O O Hf Hf O O O O O O Be Be Be Be Be O O O O Be Be O O O O Be", "tags": "1000100101101101111100110000111110100111001011001001100111001011001001112222122121212212112222211222212112121122122112121111112121122112221111111111111111111111", "positions_angstrom": [[1.021, 3.961, 10.866], [0.858, 0.258, 6.733], [0.683, 7.931, 6.385], [0.767, 7.976, 8.015], [5.074, 9.456, 14.143], [5.648, 7.048, 6.639], [1.409, 3.101, 6.798], [6.727, 2.466, 12.686], [6.904, 7.275, 5.587], [4.196, 2.872, 10.696], [8.124, 1.354, 10.583], [8.52, 2.298, 8.26], [6.627, 5.085, 11.915], [6.331, 10.182, 11.999], [2.857, 6.079, 8.105], [1.612, 1.843, 13.688], [2.808, 7.944, 11.22], [5.895, 3.914, 12.776], [10.011, 5.528, 12.462], [1.934, 8.863, 10.247], [10.346, 3.455, 6.54], [1.143, 9.414, 5.851], [4.43, 3.622, 12.15], [9.719, 0.576, 10.738], [4.306, 6.373, 5.984], [8.108, 4.556, 7.039], [7.948, 8.412, 7.672], [8.141, 2.042, 5.787], [7.532, 0.357, 14.069], [8.049, 2.852, 9.716], [6.708, 7.671, 11.4], [2.764, 6.43, 10.656], [5.812, 8.944, 11.018], [8.178, 8.204, 6.051], [6.538, 9.678, 13.604], [1.36, 10.481, 8.256], [1.685, 6.778, 5.857], [2.8, 2.035, 10.609], [6.258, 9.537, 9.609], [0.194, 1.664, 10.096], [8.206, 0.493, 6.341], [6.148, 6.028, 7.788], [10.127, 4.129, 11.719], [6.993, 0.261, 7.436], [3.627, 6.333, 14.165], [0.039, 1.589, 13.438], [1.627, 2.932, 8.385], [8.802, 3.104, 6.864], [9.985, 9.696, 9.898], [5.395, 8.51, 7.369], [6.852, 3.969, 9.29], [8.99, 3.829, 10.572], [2.18, 7.987, 12.681], [9.749, 0.4, 6.855], [2.838, 5.842, 6.511], [1.45, 2.666, 9.97], [6.597, 6.202, 10.727], [5.143, 6.251, 9.984], [6.639, 9.308, 8.104], [1.596, 1.596, 6.165], [2.427, 7.438, 14.182], [2.412, 4.269, 6.225], [4.264, 8.659, 11.202], [5.866, 4.303, 14.366], [9.667, 7.594, 5.862], [8.064, 9.692, 5.346], [3.668, 5.689, 9.534], [0.899, 9.18, 9.106], [7.376, 5.182, 8.356], [7.822, 6.159, 9.612], [9.9, 2.963, 12.838], [3.861, 4.087, 9.626], [4.321, 6.961, 20.794], [3.991, 8.71, 22.605], [2.842, 10.461, 22.179], [6.8, 5.211, 22.559], [5.527, 5.133, 19.006], [9.244, 8.714, 22.602], [6.842, 10.464, 20.6], [8.234, 7.853, 17.813], [0.179, 1.711, 21.073], [2.681, 8.638, 15.193], [5.435, 5.21, 21.081], [6.153, 3.888, 16.988], [2.845, 3.461, 22.177], [1.548, 5.216, 22.555], [0.998, 6.679, 14.571], [6.848, 6.955, 20.598], [2.76, 2.117, 18.389], [6.198, 10.454, 18.321], [4.318, 3.461, 20.786], [4.317, 10.464, 20.795], [9.57, 6.965, 20.79], [1.546, 1.711, 22.545], [9.243, 5.216, 22.606], [2.137, 10.518, 18.407], [3.425, 6.549, 16.969], [8.098, 6.961, 22.182], [5.434, 1.713, 21.084], [9.241, 1.707, 22.601], [8.097, 3.462, 22.188], [5.765, 8.614, 19.002], [1.593, 3.465, 20.593], [0.851, 3.338, 18.331], [6.621, 6.847, 18.452], [6.849, 3.462, 20.601], [1.073, 3.414, 16.447], [9.569, 3.465, 20.797], [2.697, 4.744, 18.659], [7.476, 3.574, 18.514], [9.563, 10.461, 20.784], [6.802, 8.711, 22.551], [7.841, 7.809, 15.678], [1.593, 10.458, 20.592], [1.598, 6.961, 20.593], [4.189, 3.52, 18.19], [4.552, 5.599, 15.71], [3.988, 1.716, 22.605], [4.019, 10.042, 15.743], [2.845, 6.96, 22.18], [6.206, 6.74, 16.399], [2.35, 2.184, 15.503], [2.025, 6.693, 18.36], [0.127, 7.012, 17.298], [0.261, 5.277, 18.97], [9.196, 6.466, 15.066], [0.184, 5.215, 21.078], [7.379, 8.343, 13.866], [1.55, 8.713, 22.55], [3.705, 3.82, 16.228], [2.478, 8.582, 18.621], [8.097, 10.46, 22.181], [6.799, 1.715, 22.56], [8.46, 0.575, 16.024], [-0.092, 9.366, 18.683], [3.99, 5.207, 22.6], [0.183, 8.715, 21.074], [5.431, 8.712, 21.081], [6.606, 9.932, 16.417], [7.46, 2.358, 15.388], [8.172, 5.473, 18.55], [0.306, 1.385, 18.965], [2.0, 0.409, 16.433], [4.241, 10.407, 17.746], [7.302, 1.855, 13.972], [9.61, 5.999, 18.241], [6.531, 1.341, 11.437], [9.646, 10.731, 18.894], [6.48, 3.463, 15.572], [4.136, 1.372, 15.151], [10.068, 0.444, 12.316], [9.311, 9.2, 16.086], [9.932, 1.228, 14.883], [10.154, 6.167, 13.792], [0.047, 6.806, 15.775], [5.734, 1.955, 18.896], [8.283, 0.569, 18.106], [9.238, 3.181, 17.949], [5.471, 1.915, 10.479], [9.694, 8.538, 17.563]]}, "run_times": ["melt and quench of 2 cells with the learned potential PET-MAD, 64 runs (160 atoms): 2,552 to 5,423 s each on 4 vCPUs (AMD EPYC, Intel Xeon).", "r²SCAN relaxation, 127 runs (160 atoms): 100 to 763 s each on 16 vCPUs (AMD EPYC, Intel Xeon).", "HSE06 single point, 4 runs (160 atoms): 381 to 795 s each on 16 vCPUs (AMD EPYC, Intel Xeon)."]}